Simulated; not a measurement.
{"step": "SiCl2I2* → SiCl2I* + I*", "face": "C54-TiSi₂(131)", "about": "Part of a network of reactions for the thermal atomic layer deposition of TiSi2 on itself. The slab was cut from the crystal at rev-vdW-DF2's lattice (a = 4.805, b = 8.267, c = 8.541 Å), and is 7.5 Å thick, with its lowest 50% of atoms held and Si and Ti outermost. In rev-vdW-DF2 its surface energy is 10% above that of the lowest face that was tried, (111), at chemical potentials midway between those of the film's equilibria with its two neighbouring solids. In rev-vdW-DF2's tests of this slab with Cl, CO and an adatom, a finer k-mesh than the energies' moved an energy of adsorption by up to 0.01 eV (0.8%), a wider cell (where the site was the same) by 0.008 eV (0.5%), and more held layers by 0.01 eV (0.7%), where the percentages are of those energies' mean size. By rev-vdW-DF2's static energies this ending would take up more Si even at the film's Si-poor limit, so a lone fragment here binds to a face that would probably be partly covered. The film is taken to be this form of the crystal, though it may grow in another, or be amorphous.", "method": "Plane-wave PAW DFT in our DFT code. rev-vdW-DF2 made the structures and vibrations, from starts that learned potentials proposed, and r²SCAN+rVV10, optB88-vdW and RPBE are single points on those structures. optB88-vdW is close kin to rev-vdW-DF2, so their agreement shows little, and RPBE has no dispersion, so it binds large fragments too weakly. A star marks what is adsorbed. Each fragment is alone in its cell on a clean face, where a film that grows is crowded and rough. Energies are electronic, with no zero-point energy unless they say so. The slab is Ti24Si48, with its lowest 36 atoms held, in a cell of 1.11 nm² by 25 Å, with a dipole correction. Its k-mesh is 2×2 shifted for structures and 3×3 shifted for energies, which are extrapolated from a Gaussian smearing of 0.2 eV. Each energy had a search for lower electronic states. rev-vdW-DF2's also tested for a magnet, and the other methods have spin only where it found one. Wavenumbers are with the slab held still, so by the reduced mass the stretch of a bond to one of its atoms is too low, by up to about half where that atom is much the lighter. Reactants and products are each at their lowest found, and apart, from runs that aren't among those timed here. For a metal complex that any cycle doses, a whole silane, H2, O2, O3 and N2O, that is only among the forms in which it lands from the gas. Free molecules and solids were relaxed in rev-vdW-DF2 too, in cells and meshes of their own, and each method has one cutoff for them and the slab. Atoms count as bonded within 1.22 times the sum of their covalent radii plus 0.1 Å, and hollows of different stacking aren't told apart.", "search": "The learned potential PET-MAD began 18 scans and 40 guesses with the bonds half made, and refined the lowest, which it also tried at 24 other places. DFT tried 1 of the lowest paths, and a lower one may exist. Moves between sites and conformers are taken to be faster than the step. One calculator jumped between all these structures, which is the likely cause of any warning on its trajectory's energy.", "known_errors": ["Against 15 barriers of small molecules on Ru, Rh, Ir and NiAl, derived from measurements (three are those of functionals that match molecular beams, one of them RPBE), the mean absolute error was 0.41 eV (46% of the mean size) in rev-vdW-DF2, 0.50 (55%) in r²SCAN+rVV10, 0.35 (39%) in optB88-vdW and 0.16 (18%) in RPBE. On average rev-vdW-DF2 put the 7 from the gas 0.56 eV (77%) too low, the 5 splittings on the surface 0.29 eV (31%) too low and the 3 recombinations 0.28 eV (22%) too high. In rev-vdW-DF2, 29 differences between them of over 0.2 eV (0.87 on average) were 58% off, and 86% had the right sign. So rev-vdW-DF2 missed our pass mark (0.2 eV and 25%, with differences under 50% off and 85% right in sign). RPBE met it. Trends between faces are barely tested. No measured case had a halogen, a precursor or a large ligand, or was on Mo or a silicide.", "A random 162 steps were searched again on PET-MAD alone, about three times as hard and from another seed. In rev-vdW-DF2 its top was over 0.1 eV lower (about 14% of a typical barrier) in 24, and that much higher in 11. Only 10 of the lower ones were converged saddles that lead to the products, and those were at most 0.5 eV lower.", "As a test of the program alone, VASP made r²SCAN+rVV10 single points on the same structures for 1099 steps of smaller fragments without spin. Its barriers differed from our DFT code's by a mean 0.004 eV (0.6% of their mean size), and by at most 0.03."], "outcome": "The top is a saddle that was converged on DFT's forces, with a negative curvature along its mode. DFT relaxations from its two sides gave the structures before and after it. Those could stop at 0.05 eV/Å, so either may be a shelf and no true minimum.", "top_above_the_reactants_eV": {"rev-vdW-DF2": 0.02, "r²SCAN+rVV10": 0.0, "optB88-vdW": 0.0, "RPBE": 0.01, "range": "0.02 eV, of values near zero (0.02 eV without RPBE)"}, "top_above_the_free_molecule_eV": {"rev-vdW-DF2": -2.65, "r²SCAN+rVV10": -2.53, "optB88-vdW": -2.64, "RPBE": -1.0, "range": "1.65 eV, 75% of their mean size (0.12 eV without RPBE)", "signs": "agree"}, "reaction_energy_eV": {"rev-vdW-DF2": -1.28, "r²SCAN+rVV10": -1.37, "optB88-vdW": -1.36, "RPBE": -1.46, "range": "0.18 eV, 13% of their mean size (0.09 eV without RPBE)", "signs": "agree"}, "rates": {"about": "By transition-state theory, at kT/h over the highest in free energy of the top and the two sides, with no tunnelling, diffusion or count of equivalent paths. Where two fragments meet, a constant is per site, and is to be multiplied by both coverages. The adsorbate's atoms vibrate harmonically on a rigid slab, with imaginary modes and those under 50 cm⁻¹ raised to that, which understates the entropy of what is loosely bound.", "°C": [200, 300, 400], "forward": {"rev-vdW-DF2_zero_point_change_to_the_top_eV": 0.0, "rev-vdW-DF2_prefactor_over_the_top_at_300_°C_per_s": "1.5e+12", "log10_rate_constant_per_s": {"rev-vdW-DF2": [12.0, 12.0, 12.0], "r²SCAN+rVV10": [12.2, 12.2, 12.2], "optB88-vdW": [12.2, 12.2, 12.2], "RPBE": [12.1, 12.2, 12.2], "range": [0.2, 0.2, 0.2], "range_without_RPBE": [0.2, 0.2, 0.2]}}, "backward": {"rev-vdW-DF2_zero_point_change_to_the_top_eV": -0.01, "rev-vdW-DF2_prefactor_over_the_top_at_300_°C_per_s": "1.3e+12", "log10_rate_constant_per_s": {"rev-vdW-DF2": [-1.7, 0.7, 2.4], "r²SCAN+rVV10": [-2.5, 0.1, 1.9], "optB88-vdW": [-2.4, 0.1, 1.9], "RPBE": [-3.5, -0.8, 1.1], "range": [1.8, 1.5, 1.3], "range_without_RPBE": [0.8, 0.6, 0.5]}}, "from_the_gas": {"about": "Of an ideal gas that is trapped at every collision, and then either leaves or takes this step, on 15 sites a nm².", "collisions_per_site_and_s_at_10_Pa": [4300.0, 3900.0, 3600.0], "log10_chance_per_collision": {"rev-vdW-DF2": [0.0, 0.0, 0.0], "r²SCAN+rVV10": [0.0, 0.0, 0.0], "optB88-vdW": [0.0, 0.0, 0.0], "RPBE": [0.0, 0.0, 0.0], "range": [0.0, 0.0, 0.0], "range_without_RPBE": [0.0, 0.0, 0.0]}}}, "in_rev-vdW-DF2": {"apart": {"SiCl2I2*": "Cl to 1 Ti; Si to 1 Si and 1 Ti; I to 1 Ti; I to 1 Si and 1 Ti", "SiCl2I*": "Si to 2 Ti; Cl to 1 Ti; I to 1 Ti", "I*": "I to 1 Ti"}, "along_the_path": {"before": {"eV_against_the_top_on_the_structures_mesh": -0.03, "parting_Si2–I5_Å": 3.05, "bonded": "Cl to 1 Ti; Si to 1 Si and 1 Ti; I to 1 Ti; I to 1 Si and 1 Ti"}, "top": {"eV_against_the_top_on_the_structures_mesh": 0.0, "parting_Si2–I5_Å": 3.26, "bonded": "Cl to 1 Ti; Si to 2 Ti; I to 1 Ti; I to 1 Si"}, "after": {"eV_against_the_top_on_the_structures_mesh": -0.93, "parting_Si2–I5_Å": 4.4, "bonded": "Cl to 1 Ti; Si to 2 Ti; I to 1 Ti; I to 2 Si and 1 Ti"}}, "at_the_top": {"bonds_to_the_slab_Å": {"Cl1–Ti(s)": [2.44], "Si2–Ti(s)": [2.68, 3.17], "I4–Ti(s)": [2.75], "I5–Si(s)": [2.74]}, "own_bonds_Å": {"Cl1–Si2": 2.36, "Si2–Cl3": 2.12, "Si2–I4": 2.74}, "bader_charge_e": -1.04, "bader_charges_e": {"Cl1": -0.66, "Si2": 1.07, "Cl3": -0.72, "I4": -0.39, "I5": -0.34}, "work_function_eV": {"clean": 4.38, "with_it": 4.82}, "d_band_centre_of_the_bonded_atoms_when_clean_eV": 1.04, "largest_move_of_a_slab_atom_Å": 0.26, "wavenumbers_cm-1": "31i 41 44 49 63 86 102 109 116 145 154 162 205 277 450", "structure_Å": "Cl1 0.00 0.00 2.46; Si2 -0.10 -2.31 1.98; Cl3 0.29 -3.12 3.89; I4 -2.78 -2.36 2.53; I5 3.14 -2.07 2.19; Ti(s) 0.12 0.19 0.04; Ti(s) 1.06 -2.78 -0.40; Ti(s) -3.50 -3.05 -0.04; Si(s) 2.62 -0.81 -0.18"}}, "doubts": ["Some of these results are doubtful; see the notes after them."], "notes_on_the_results": {"doubts": ["On PET-MAD the molecule broke as it landed in 79 of 112 tries, so it probably also has a faster way to split than this one."]}, "run_times": ["a search for a fragment's poses with the learned potential PET-MAD (77 atoms): 929 s on 16 vCPUs (AMD EPYC).", "a search for a step's saddles with the learned potential PET-MAD (77 atoms): 582 s on 16 vCPUs (AMD EPYC).", "rev-vdW-DF2 search for a saddle and its ends in our DFT code, with the learned potential PET-MAD choosing the steps (77 atoms): 3,625 s on 16 vCPUs (Intel Xeon).", "rev-vdW-DF2 relaxation of a slab in our DFT code (72 atoms): 31 s on 16 vCPUs (AMD EPYC).", "rev-vdW-DF2 single point on a slab in our DFT code, with a search for lower electronic states, 3 runs (72 to 77 atoms): 14 to 382 s each on 16 vCPUs (AMD EPYC).", "r²SCAN+rVV10 single point on a slab in our DFT code, with a search for lower electronic states, 2 runs (72 to 77 atoms): 103 to 104 s each on 16 vCPUs (AMD EPYC).", "optB88-vdW single point on a slab in our DFT code, with a search for lower electronic states, 2 runs (72 to 77 atoms): 31 to 73 s each on 16 vCPUs (AMD EPYC, Intel Xeon).", "RPBE single point on a slab in our DFT code, with a search for lower electronic states, 2 runs (72 to 77 atoms): 18 to 40 s each on 16 vCPUs (AMD EPYC, Intel Xeon).", "rev-vdW-DF2 force constants of an adsorbate by finite differences in our DFT code (77 atoms): 582 s on 16 vCPUs (Intel Xeon)."]}